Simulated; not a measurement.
{"formula": "LiCaCoF6", "space_group": "C2/c", "property": "electric field gradients and quadrupole couplings", "method": {"name": "r²SCAN+U (U = 2.3 eV on Co)", "program": "dft", "known_error": "In our tests on 74 crystals, none a known magnet or with a U, 83 quadrupole couplings lay typically 10% from the measured ones, but small ones can be far off, and in four salts with nearly degenerate d orbitals Fe's Mössbauer splittings were mostly 1.6 to 3 times too large."}, "notes": ["The gradients are for atoms at rest. Vzz is the tensor's principal value of largest size. A coupling is the size of eQVzz/h, for the isotope's tabulated quadrupole moment Q (Stone, IAEA, INDC(NDS)-0833, 2021). A site's number counts its element's sites in the structure's order.", "The gradients are those of the magnetic state, whose order, uneven filling of the orbitals or slight distortion can give a site a gradient or an asymmetry that the structure's symmetry forbids. Where it makes a site's atoms differ, the largest is given. An NQR line leaves out the hyperfine field of that order, which would split it.", "The remaining notes are on the crystal's structure and ground state.", "In our tests on five chlorides and bromides, the gap in r²SCAN with a U was up to 1.5 eV too narrow. We have tested no fluoride, whose gap may be several eV too narrow.", "r²SCAN+U can choose the wrong magnetic order, or give one to a crystal that really has none.", "With a U, an order of the d orbitals can distort a crystal far more than it really does."], "caution": "The crystal's structure or ground state is in some doubt; see the notes after the results.", "values": {"sites": {"Li": {"Vzz_1e21_V_per_m2": -0.037, "asymmetry": 0.48, "isotope": "7Li", "quadrupole_coupling_size_MHz": 0.036, "highest_NQR_line_MHz": 0.019}, "Ca": {"Vzz_1e21_V_per_m2": -1.2, "asymmetry": 0.36, "isotope": "43Ca", "quadrupole_coupling_size_MHz": 1.18, "highest_NQR_line_MHz": 0.25}, "Co": {"Vzz_1e21_V_per_m2": 24.1, "asymmetry": 0.09, "Vzz_axis": "at 43° to its shortest bond (to F)", "isotope": "59Co", "quadrupole_coupling_size_MHz": 245, "highest_NQR_line_MHz": 52.4}, "F1": {"Vzz_1e21_V_per_m2": 7.62, "asymmetry": 0.5}, "F2": {"Vzz_1e21_V_per_m2": 7.6, "asymmetry": 0.23}, "F3": {"Vzz_1e21_V_per_m2": 7.26, "asymmetry": 0.38}}}, "structure": {"cell": {"a": 5.115, "b": 8.706, "c": 9.84, "beta": 90.2}, "sites": [["Li", "4e", 0, 0.3306, 0.25], ["Ca", "4a", 0, 0, 0], ["Co", "4e", 0, 0.6668, 0.25], ["F", "8f", 0.1446, 0.493, 0.8599], ["F", "8f", 0.1697, 0.1849, 0.8611], ["F", "8f", 0.1872, 0.1744, 0.3602]], "relaxed_in": "r²SCAN+U (U = 2.3 eV on Co)", "starting_structure": "a calculated one from the Materials Project"}, "ground_state": {"method": "r²SCAN+U", "program": "dft", "energy_above_hull_meV_per_atom": 7, "magnetic_order": "antiferromagnetic", "kind_of_order_is_decided_in_this_method": false}, "notes_on_the_results": {"notes": ["By Löwdin's projections, Co's d orbitals hold 6.69 electrons, and dxy + dx²−y² − (dxz + dyz)/2 − dz² is +0.80, with z along the axis of Vzz. These counts move charge from anions to cations, so they compare only between sites with like neighbours, and to about 0.03 electron. A positive imbalance makes Vzz more positive, but uneven p orbitals, which aren't counted, often outweigh it.", "The remaining notes are on the crystal's structure and ground state.", "The crystal's relaxation began in space group P-31c with 18 atoms in the primitive cell, and didn't keep that symmetry.", "The magnetic order is undecided, since the lowest states are too close to rank with confidence.", "The gap depends on the order: in r²SCAN+U and on the same k-points, another state, with a net moment of 4.0 μB per formula unit, has a gap that is 0.06 eV narrower.", "The electrons with a U may settle in several states, and this is the lowest that a search found in this cell."]}, "run_times": {"this_property": ["r²SCAN+U single point with electric field gradients (18 atoms, 180 k-points, spin-polarised): 37 s on 16 vCPUs (AMD EPYC).", "r²SCAN+U single point (18 atoms, 180 k-points, spin-polarised): 55 s on 16 vCPUs (AMD EPYC).", "Together these used 25 vCPU-minutes."]}}